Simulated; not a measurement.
{"formula": "Na3AgCl4", "space_group": "I4/mmm", "property": "band gap", "method": {"name": "HSE06, without phonons or spin–orbit coupling, but for the values that name the coupling", "program": "dft", "known_error": "In our tests on 80 compounds of Cu or Ag, HSE06 missed the measured gap by 0.35 eV on average, and was usually too narrow."}, "notes": ["Coordinates of k are in the reciprocal axes of the conventional cell."], "structure": {"cell": {"a": 5.588, "c": 11.186}, "sites": [["Na", "2a", 0, 0, 0], ["Na", "4d", 0, 0.5, 0.25], ["Ag", "2b", 0, 0, 0.5], ["Cl", "4c", 0, 0.5, 0], ["Cl", "4e", 0, 0, 0.2509]], "relaxed_in": "r²SCAN", "starting_structure": "a calculated one from the Alexandria database"}, "values": {"band_gap_eV": 3.65, "gap_type": "indirect", "valence_top_at": "zone-boundary point k = (0.5, 0.5, 0.5)", "conduction_bottom_at": "Γ", "least_direct_gap_eV": 5.19, "least_direct_gap_at": "Γ", "band_gap_with_spin_orbit_eV": 3.63}, "ground_state": {"method": "r²SCAN", "program": "dft", "energy_above_hull_meV_per_atom": 1, "band_gap_eV": 2.75, "magnetic_order": "none"}, "notes_on_the_results": {"notes": ["The gap with spin–orbit coupling is HSE06's, less the 0.02 eV that the coupling takes from the gap in r²SCAN on this structure."]}, "run_times": {"this_property": ["HSE06 single point with band energies (8 atoms, 75 k-points, bands at 4 k-points): 8 s on 16 vCPUs (AMD EPYC).", "r²SCAN+SOC single point with band energies (8 atoms, 75 k-points, with a search for the band edges over many further k-points): 7 s on 16 vCPUs (AMD EPYC).", "Together these used 4.0 vCPU-minutes.", "Of these, the runs added for a study of the band edges with spin–orbit coupling (methods run: r²SCAN+SOC) used 1.9 vCPU-minutes.", "A calculation may also rest on runs that weren't added for it."]}}